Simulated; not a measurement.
{"series": "Loss of Me from PMeₙ as a radical, in the gas", "what_changes": "the number of ligands, n", "about": "These values are gathered from the members' own records, and the series may have further members that aren't given here. A pair of members is compared in the methods that have both. The methods disagree on it if two put it in opposite orders, each by more than any stated margin, and it's otherwise too close to tell if one is within that margin. Signs are counted likewise. A percentage is null where the mean size is within the margin. Agreement between methods doesn't show that they're right.", "quantities": [{"quantity": "the reaction's enthalpy at 298 K, in kJ/mol", "methods_and_checks": ["Single points, in Gaussian bases, on PBE0-D3(BJ) structures, with shared vibrational and spin–orbit terms. CCSD(T) is in a triple-zeta basis, with MP2's correction to quadruple zeta. A member may never have been made. The check that follows covers only the members that are marked as within it. On 36 measured main-group bond enthalpies (nearly all to H, halogens or alkyls, and none of them to Ga or In), ωB97M-V is off by a mean of 10 kJ/mol (3.1%), and passes the marks that were set beforehand."], "members": [{"member": "PMe3", "note": "It's within the check.", "ωB97M-V": 313.6, "PBE0-D3(BJ)": 300.7, "r²SCAN-D4": 281.7, "ωB97M(2)": 315.4, "CCSD(T)": 305.5}, {"member": "PMe2", "note": "It's within the check.", "ωB97M-V": 291.8, "PBE0-D3(BJ)": 284.6, "r²SCAN-D4": 269.3, "ωB97M(2)": 287.2, "CCSD(T)": 277.7}, {"member": "PMe", "note": "It's within the check.", "ωB97M-V": 276.5, "PBE0-D3(BJ)": 278.8, "r²SCAN-D4": 265.8, "ωB97M(2)": 264.6, "CCSD(T)": 254.8}], "agreement": {"margin": 4.0, "all methods": {"on_each_member's_sign": {"agree": 3, "disagree": 0}, "on_each_pair's_order": {"agree": 2, "disagree": 0, "too_close_to_tell": 1}}, "PBE0-D3(BJ) against ωB97M-V": {"on_each_member's_sign": {"agree": 3, "disagree": 0}, "on_each_pair's_order": {"agree": 3, "disagree": 0}, "mean_difference": -5.93, "mean_absolute_difference_as_percent_of_the_mean_size": 2.5, "mean_absolute_difference_in_changes_between_members_as_percent_of_their_mean_size": 41.0}, "r²SCAN-D4 against ωB97M-V": {"on_each_member's_sign": {"agree": 3, "disagree": 0}, "on_each_pair's_order": {"agree": 2, "disagree": 0, "too_close_to_tell": 1}, "mean_difference": -21.7, "mean_absolute_difference_as_percent_of_the_mean_size": 7.4, "mean_absolute_difference_in_changes_between_members_as_percent_of_their_mean_size": 57.1}, "ωB97M(2) against ωB97M-V": {"on_each_member's_sign": {"agree": 3, "disagree": 0}, "on_each_pair's_order": {"agree": 3, "disagree": 0}, "mean_difference": -4.9, "mean_absolute_difference_as_percent_of_the_mean_size": 2.1, "mean_absolute_difference_in_changes_between_members_as_percent_of_their_mean_size": 36.9}, "CCSD(T) against ωB97M-V": {"on_each_member's_sign": {"agree": 3, "disagree": 0}, "on_each_pair's_order": {"agree": 3, "disagree": 0}, "mean_difference": -14.6, "mean_absolute_difference_as_percent_of_the_mean_size": 5.0, "mean_absolute_difference_in_changes_between_members_as_percent_of_their_mean_size": 36.7}}}, {"quantity": "the length of the bond that breaks, in Å", "methods_and_checks": ["Relaxed in PBE0-D3(BJ), in the DFT code. On 33 measured gas-phase bond lengths, PBE0-D3(BJ) is off by a mean of 0.009 Å (0.5%), and passes the marks that were set beforehand."], "members": [{"member": "PMe3", "PBE0-D3(BJ)": 1.839}, {"member": "PMe2", "PBE0-D3(BJ)": 1.839}, {"member": "PMe", "PBE0-D3(BJ)": 1.833}]}]}